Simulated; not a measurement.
{"step": "CN* → C* + N*", "face": "ScSi(010)", "about": "Part of a network of reactions for the thermal atomic layer deposition of ScSi on itself. The slab was cut from the crystal at rev-vdW-DF2's lattice (a = 3.975, b = 9.870, c = 3.658 Å), and is 7.6 Å thick, with its lowest 50% of atoms held and Sc and Si outermost. In rev-vdW-DF2 it had the lowest surface energy of 26 endings of 9 low-index faces that aren't polar, each in its smallest cell, at chemical potentials midway between those of the film's equilibria with its two neighbouring solids. In rev-vdW-DF2's tests of this slab with Cl, CO and an adatom, a finer k-mesh than the energies' moved an energy of adsorption by up to 0.01 eV (0.6%), a wider cell (where the site was the same) by 0.007 eV (0.3%), and more held layers by 0.02 eV (1.1%), where the percentages are of those energies' mean size. Its low work function can bring the program's warning of density in the vacuum, but 7.5 Å more vacuum moved the energies of HN(CH₃)₂, CH₃ and Br by at most 0.001 eV (0.1% of their binding).", "method": "Plane-wave PAW DFT in our DFT code. rev-vdW-DF2 made the structures and vibrations, from starts that learned potentials proposed, and r²SCAN+rVV10, optB88-vdW and RPBE are single points on those structures. optB88-vdW is close kin to rev-vdW-DF2, so their agreement shows little, and RPBE has no dispersion, so it binds large fragments too weakly. A star marks what is adsorbed. Each fragment is alone in its cell on a clean face, where a film that grows is crowded and rough. Energies are electronic, with no zero-point energy unless they say so. The slab is Sc32Si32, with its lowest 32 atoms held, in a cell of 1.16 nm² by 22.5 Å, with a dipole correction. Its k-mesh is 2×2 shifted for structures and 3×3 for energies, which are extrapolated from a Gaussian smearing of 0.2 eV. Each energy had a search for lower electronic states. rev-vdW-DF2's also tested for a magnet, and the other methods have spin only where it found one. Wavenumbers are with the slab held still, so by the reduced mass the stretch of a bond to one of its atoms is too low, by up to about half where that atom is much the lighter. Reactants and products are each at their lowest found, and apart, from runs that aren't among those timed here. Atoms count as bonded within 1.22 times the sum of their covalent radii plus 0.1 Å, and hollows of different stacking aren't told apart.", "search": "The learned potential PET-MAD began 18 scans and 40 guesses with the bonds half made, and refined the lowest, which it also tried at 24 other places. Another learned potential climbed from 32 copies of the lowest tops. DFT tried 2 of the lowest paths, and a lower one may exist. Moves between sites and conformers are taken to be faster than the step. One calculator jumped between all these structures, which is the likely cause of any warning on its trajectory's energy.", "known_errors": ["Against 15 barriers of small molecules on Ru, Rh, Ir and NiAl, derived from measurements (three are those of functionals that match molecular beams, one of them RPBE), the mean absolute error was 0.41 eV (46% of the mean size) in rev-vdW-DF2, 0.50 (55%) in r²SCAN+rVV10, 0.35 (39%) in optB88-vdW and 0.16 (18%) in RPBE. On average rev-vdW-DF2 put the 7 from the gas 0.56 eV (77%) too low, the 5 splittings on the surface 0.29 eV (31%) too low and the 3 recombinations 0.28 eV (22%) too high. In rev-vdW-DF2, 29 differences between them of over 0.2 eV (0.87 on average) were 58% off, and 86% had the right sign. So rev-vdW-DF2 missed our pass mark (0.2 eV and 25%, with differences under 50% off and 85% right in sign). RPBE met it. Trends between faces are barely tested. No measured case had a halogen, a precursor or a large ligand, or was on Mo or a silicide.", "A random 162 steps were searched again on PET-MAD alone, about three times as hard and from another seed. In rev-vdW-DF2 its top was over 0.1 eV lower (about 14% of a typical barrier) in 24, and that much higher in 11. Only 10 of the lower ones were converged saddles that lead to the products, and those were at most 0.5 eV lower.", "As a test of the program alone, VASP made r²SCAN+rVV10 single points on the same structures for 1099 steps of smaller fragments without spin. Its barriers differed from our DFT code's by a mean 0.004 eV (0.6% of their mean size), and by at most 0.03."], "outcome": "The top is a saddle that was converged on DFT's forces, with a negative curvature along its mode. DFT relaxations from its two sides gave the structures before and after it. Those could stop at 0.05 eV/Å, so either may be a shelf and no true minimum.", "top_above_the_reactants_eV": {"rev-vdW-DF2": 1.95, "r²SCAN+rVV10": 2.06, "optB88-vdW": 1.97, "RPBE": 2.25, "range": "0.30 eV, 15% of their mean size (0.11 eV without RPBE)"}, "reaction_energy_eV": {"rev-vdW-DF2": 0.91, "r²SCAN+rVV10": 1.04, "optB88-vdW": 0.96, "RPBE": 1.39, "range": "0.48 eV, 45% of their mean size (0.13 eV without RPBE)", "signs": "agree"}, "rates": {"about": "By transition-state theory, at kT/h over the highest in free energy of the top and the two sides, with no tunnelling, diffusion or count of equivalent paths. Where two fragments meet, a constant is per site, and is to be multiplied by both coverages. The adsorbate's atoms vibrate harmonically on a rigid slab, with imaginary modes and those under 50 cm⁻¹ raised to that, which understates the entropy of what is loosely bound.", "°C": [200, 300, 400], "forward": {"rev-vdW-DF2_zero_point_change_to_the_top_eV": -0.06, "rev-vdW-DF2_prefactor_over_the_top_at_300_°C_per_s": "1.2e+12", "log10_rate_constant_per_s": {"rev-vdW-DF2": [-8.1, -4.6, -2.1], "r²SCAN+rVV10": [-9.2, -5.5, -2.9], "optB88-vdW": [-8.3, -4.7, -2.2], "RPBE": [-11.3, -7.2, -4.3], "range": [3.2, 2.6, 2.2], "range_without_RPBE": [1.1, 0.9, 0.8]}}, "backward": {"rev-vdW-DF2_zero_point_change_to_the_top_eV": -0.04, "rev-vdW-DF2_prefactor_over_the_top_at_300_°C_per_s": "7.9e+12", "log10_rate_constant_per_s": {"rev-vdW-DF2": [2.2, 4.1, 5.5], "r²SCAN+rVV10": [2.4, 4.3, 5.6], "optB88-vdW": [2.5, 4.4, 5.7], "RPBE": [4.1, 5.7, 6.8], "range": [1.9, 1.6, 1.3], "range_without_RPBE": [0.3, 0.3, 0.2]}}}, "in_rev-vdW-DF2": {"apart": {"CN*": "C to 2 Sc; N to 1 Sc", "C*": "C to 3 Sc and 2 Si", "N*": "N to 2 Sc and 2 Si"}, "along_the_path": {"before": {"eV_against_the_top_on_the_structures_mesh": -1.12, "parting_C1–N2_Å": 1.33, "bonded": "C to 2 Sc and 1 Si; N to 2 Sc and 1 Si"}, "top": {"eV_against_the_top_on_the_structures_mesh": 0.0, "parting_C1–N2_Å": 2.06, "bonded": "C to 2 Sc and 1 Si; N to 2 Sc and 1 Si"}, "after": {"eV_against_the_top_on_the_structures_mesh": -1.22, "parting_C1–N2_Å": 3.03, "bonded": "C to 2 Sc and 2 Si; N to 2 Sc and 1 Si"}}, "at_the_top": {"bonds_to_the_slab_Å": {"C1–Si(s)": [1.89], "C1–Sc(s)": [2.2, 2.2], "N2–Si(s)": [1.85], "N2–Sc(s)": [2.07, 2.07]}, "bader_charge_e": -2.97, "bader_charges_e": {"C1": -1.45, "N2": -1.52}, "work_function_eV": {"clean": 2.93, "with_it": 3.43}, "d_band_centre_of_the_bonded_atoms_when_clean_eV": 1.38, "largest_move_of_a_slab_atom_Å": 0.23, "wavenumbers_cm-1": "350i 283 429 475 478 548", "structure_Å": "C1 0.00 0.00 1.02; N2 -1.39 -1.51 0.88; Si(s) -0.65 -0.70 -0.61; Sc(s) 1.92 -0.64 0.16; Sc(s) -0.80 1.86 0.16; Sc(s) -3.19 -0.77 0.16; Sc(s) -0.51 -3.25 0.16"}}, "notes_on_the_results": {"doubts": ["The minimum just after the top lies 0.24 eV below the products apart, so the way back from there is that much higher."]}, "run_times": ["a search for a fragment's poses with the learned potential PET-MAD (66 atoms): 68 s on 16 vCPUs (AMD EPYC).", "a search for a step's saddles with the learned potential PET-MAD (66 atoms): 241 s on 16 vCPUs (Intel Xeon).", "rev-vdW-DF2 search for a saddle and its ends in our DFT code, with the learned potential PET-MAD choosing the steps (66 atoms): 1,319 s on 16 vCPUs (Intel Xeon).", "rev-vdW-DF2 relaxation of a slab in our DFT code (64 atoms): 66 s on 16 vCPUs (Intel Xeon).", "rev-vdW-DF2 single point on a slab in our DFT code, with a search for lower electronic states, 3 runs (64 to 66 atoms): 38 to 254 s each on 16 vCPUs (AMD EPYC, Intel Xeon).", "r²SCAN+rVV10 single point on a slab in our DFT code, with a search for lower electronic states, 2 runs (64 to 66 atoms): 98 to 267 s each on 16 vCPUs (AMD EPYC, Intel Xeon).", "optB88-vdW single point on a slab in our DFT code, with a search for lower electronic states, 2 runs (64 to 66 atoms): 47 to 70 s each on 16 vCPUs (AMD EPYC, Intel Xeon).", "RPBE single point on a slab in our DFT code, with a search for lower electronic states, 2 runs (64 to 66 atoms): 60 to 61 s each on 16 vCPUs (Intel Xeon).", "searches for saddles and their ends with a learned potential, and not DFT (66 atoms): 19 s on one shared H100.", "rev-vdW-DF2 force constants of an adsorbate by finite differences in our DFT code (66 atoms): 184 s on 16 vCPUs (Intel Xeon)."]}